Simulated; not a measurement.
{"formula": "Ag2ZnZr2F14", "space_group": "C2/m", "property": "surface energy and band edges", "of": {"face": "(1 0 0)", "termination": "F (out of AgF3), with AgF2 (out of AgF3) at 1.09 Å and Zr at 1.80 Å beneath it as cut"}, "method": {"name": "r²SCAN on a slab, with HSE06 for the band edges that are marked so", "program": "dft", "known_error": "Magnets with a gap are untested, and on ten faces of other crystals ionisation energies were on average 0.8 eV too low in r²SCAN and 0.4 eV off in HSE06, and up to 1.7 and 1.1 too low."}, "notes": ["The slab was started in the crystal's magnetic order, and no other was tried at the face.", "The band edges are the crystal's own, and leave out the face's states in the gap.", "The moments are sizes, for each element's outermost atoms, however deep those lie. Each is within a sphere whose radius is about 0.4 of its atom's shortest bond, so a change in that bond at the face changes the value by that alone.", "The cut isn't flat, but goes round some atoms.", "The slab's atoms weren't shaken in DFT, so any distortion that orders the orbitals at the face may have been missed. In our tests with a U on six faces whose ions have a choice of orbitals, shaking lowered two surface energies, by 12 and 23%.", "The slab is bare and stoichiometric. A learned potential (PET-OMat) chose its cut and starting positions, from which r²SCAN relaxed it, with its middle held. A reconstruction may have been missed.", "The remaining notes are on the crystal's structure and ground state.", "r²SCAN can choose the wrong magnetic order, or give one to a crystal that really has none."], "caution": "The crystal's structure or ground state is in some doubt; see the notes after the results.", "values": {"surface_energy_J_per_m2": 0.42, "ionisation_energy_eV": 8.42, "electron_affinity_eV": 7.33, "ionisation_energy_hse06_eV": 9.38, "electron_affinity_hse06_eV": 6.42, "gap_at_face_eV": 0.75, "empty_surface_states_below_conduction_bottom_eV": 0.34, "tensile_surface_stress_averaged_over_directions_N_per_m": 0.0, "outer_atoms_move_out_from_slab_middle_A": {"F": 0.02}, "moment_within_spheres_of_topmost_atoms_μB": {"Ag": 0.42}, "their_moment_within_spheres_in_the_crystal_μB": {"Ag": 0.47}}, "structure": {"cell": {"a": 9.021, "b": 6.643, "c": 9.157, "beta": 91}, "sites": [["Ag", "4i", 0.1915, 0, 0.3881], ["Zn", "2a", 0, 0, 0], ["Zr", "4i", 0.392, 0, 0.7946], ["F", "2b", 0, 0.5, 0], ["F", "2c", 0, 0, 0.5], ["F", "4i", 0.1926, 0, 0.8866], ["F", "4i", 0.4011, 0, 0.2871], ["F", "8j", 0.0847, 0.202, 0.1428], ["F", "8j", 0.1835, 0.32, 0.3796]], "relaxed_in": "r²SCAN", "starting_structure": "a calculated one from the Materials Project", "slab": {"atoms": 190, "thickness_A": 22.5, "surface_cell": {"a": 9.16, "b": 13.29, "gamma": 90.0}}}, "ground_state": {"method": "r²SCAN", "program": "dft", "energy_above_hull_meV_per_atom": 7, "magnetic_order": "antiferromagnetic"}, "notes_on_the_results": {"notes": ["The cut breaks 3.3 Ag–F (2.12 Å) and 3.3 Zn–F (2.04 Å) bonds per nm², besides 6.6 Ag–F (2.67 Å) contacts, for the two new faces together.", "Another cut of this face gives 0.42 J/m².", "The remaining notes are on the crystal's structure and ground state.", "Without a U, the gap in r²SCAN of a compound with moments on an open d shell can be several times too narrow."]}, "run_times": {"this_property": ["The learned potential PET-OMat, first guess at the structure, which DFT may not use (38 atoms): 11 s on 4 vCPUs (AMD EPYC).", "The learned potential PET-OMat, screening and relaxations of candidate slabs, 6 runs: from 11 s (at most 96 atoms) to 10 min (at most 200 atoms, 9 faces) on 16 vCPUs, summing to 23 min.", "r²SCAN relaxation in a fixed cell, 9 runs (spin-polarised, cell with vacuum): from 2.0 min (76 atoms, 6 k-points, 10 steps) to 10 min (114 atoms, 28 k-points, 8 steps) on 16 vCPUs (AMD EPYC), summing to 53 min.", "r²SCAN relaxation in a fixed cell (114 atoms, 28 k-points, spin-polarised, cell with vacuum, 7 steps): 11 min on 32 vCPUs (AMD EPYC).", "r²SCAN single point, 17 runs (spin-polarised): from 24 s (38 atoms, 24 k-points) to 9.6 min (190 atoms, 12 k-points, cell with vacuum) on 16 vCPUs (AMD EPYC), summing to 59 min.", "r²SCAN single point, 6 runs (spin-polarised, cell with vacuum): from 5.2 min (114 atoms, 50 k-points) to 11 min (114 atoms, 40 k-points) on 32 vCPUs (AMD EPYC), summing to 53 min.", "r²SCAN single point with band energies, 3 runs (spin-polarised): from 17 s (38 atoms, 16 k-points, bands at 1 k-point) to 15 min (190 atoms, 12 k-points, bands at 14 k-points, cell with vacuum) on 16 vCPUs (AMD EPYC), summing to 27 min.", "r²SCAN single point with band energies (114 atoms, 50 k-points, bands at 22 k-points, spin-polarised, cell with vacuum): 6.1 min on 32 vCPUs (AMD EPYC).", "HSE06 single point with band energies (38 atoms, 16 k-points, bands at 3 k-points, spin-polarised): 96 s on 32 vCPUs (AMD EPYC).", "HSE06 single point, 3 runs (spin-polarised, cell with vacuum): from 2.8 h (114 atoms, 4 k-points) to 5.6 h (76 atoms, 8 k-points) on 32 vCPUs, summing to 14 h.", "HSE06 single point, with its SCF unconverged, 2 runs (76 atoms, 8 k-points, spin-polarised, cell with vacuum): 16 to 20 min each on 32 vCPUs (AMD EPYC).", "HSE06 single point, unfinished (76 atoms, 8 k-points, spin-polarised, cell with vacuum): 20 h on 32 vCPUs (AMD EPYC).", "r²SCAN single point, 6 runs (spin-polarised): from 26 s (38 atoms, 24 k-points) to 11 min (190 atoms, 9 k-points, cell with vacuum) on 16 vCPUs (AMD EPYC), summing to 27 min.", "r²SCAN relaxation in a fixed cell, 2 runs (spin-polarised, cell with vacuum): 4.1 min (114 atoms, 4 k-points, 9 steps) and 29 min (190 atoms, 6 k-points, 12 steps) on 16 vCPUs (AMD EPYC).", "r²SCAN single point with band energies (190 atoms, 9 k-points, bands at 14 k-points, spin-polarised, cell with vacuum): 15 min on 16 vCPUs (AMD EPYC).", "Together these used 1203 vCPU-hours.", "These runs were for 8 cuts of its faces together."]}}